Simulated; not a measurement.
{"formula": "Y2Mn2O7", "space_group": "Fd-3m", "property": "surface energy and band edges", "of": {"face": "(3 3 1)", "terminations": ["O, with O at 0.11 Å, 2 Y (out of Y3MnO4) at 0.39 Å and O at 0.67 Å beneath it as cut", "YMnO4 (out of Y3MnO4), with 2 O at 0.53 Å beneath it as cut"]}, "method": {"name": "r²SCAN+U (U = 1.7 eV on Mn) on a slab", "program": "dft"}, "notes": ["The cut isn't flat, but goes round some atoms.", "The cut breaks 11.2 Y–O (2.15 to 2.44 Å) and 8.4 Mn–O (1.92 Å) bonds per nm², for the two new faces together.", "The slab's two sides differ, so its energy and stress are their means, and any pair of numbers is in the order of the terminations.", "With a U, the d or f electrons at a face may have several states, and no other was sought.", "The slab is bare and stoichiometric. A learned potential (PET-OMat) chose its cut.", "The remaining notes are on the crystal's structure and ground state.", "In our tests on oxides, the gap in r²SCAN with a U missed measured ones by 0.5 eV on average, and was about as often too wide as too narrow.", "r²SCAN+U can choose the wrong magnetic order, or give one to a crystal that really has none."], "caution": "Some of these results are doubtful; see the notes after them.", "structure": {"origin_choice": 2, "cell": {"a": 9.915}, "sites": [["Y", "16c", 0, 0, 0], ["Mn", "16d", 0.5, 0.5, 0.5], ["O", "8a", 0.125, 0.125, 0.125], ["O", "48f", 0.4218, 0.125, 0.125]], "relaxed_in": "r²SCAN+U (U = 1.7 eV on Mn)", "starting_structure": "a measured one from the Crystallography Open Database", "slab": {"atoms": 176, "thickness_A": 18.2, "surface_cell": {"a": 7.01, "b": 15.68, "gamma": 77.1}}}, "values": {"mean_surface_energy_J_per_m2": null, "ionisation_energy_eV": null, "electron_affinity_eV": null}, "ground_state": {"method": "r²SCAN+U", "program": "dft", "energy_above_hull_meV_per_atom": 0, "magnetic_order": "ferromagnetic"}, "notes_on_the_results": {"notes": ["As cut, the slab has an electric field inside, from a polar cut or from charge that passes between its sides, and it wasn't relaxed. Another termination of this face needn't have one. Such a field tilts a slab's levels, and makes its energy depend on its thickness. So its figures are unreliable, and none is given as a value."], "on_the_method": {"known_error": "None applies, since it gives no value."}}, "run_times": {"this_property": ["The learned potential PET-OMat, first guess at the structure, which DFT may not use (22 atoms): 8 s on 4 vCPUs (AMD EPYC).", "The learned potential PET-OMat, screening and relaxations of candidate slabs, 9 runs: from 11 s (at most 96 atoms) to 6.5 min (at most 200 atoms, 4 faces) on 16 vCPUs (AMD EPYC), summing to 19 min.", "r²SCAN+U single point, 22 runs (spin-polarised): from 24 s (22 atoms, 66 k-points) to 14 min (110 atoms, 32 k-points, cell with vacuum) on 16 vCPUs (AMD EPYC), summing to 1.8 h.", "r²SCAN+U single point, 4 runs (22 atoms, spin-polarised): from 23 s (45 k-points) to 2.5 min (768 k-points) on 4 vCPUs, summing to 4.2 min.", "r²SCAN+U single point, 7 runs (spin-polarised, cell with vacuum): from 7.5 min (198 atoms, 8 k-points) to 46 min (176 atoms, 32 k-points) on 32 vCPUs, summing to 2.9 h.", "r²SCAN+U single point, 2 runs (spin-polarised): 4 s (22 atoms, 136 k-points) and 11 s (132 atoms, 8 k-points, cell with vacuum) on one H100 GPU.", "r²SCAN+U relaxation in a fixed cell, 4 runs (spin-polarised, cell with vacuum): from 6.4 min (110 atoms, 9 k-points, 7 steps) to 16 min (176 atoms, 6 k-points, 8 steps) on 16 vCPUs (AMD EPYC), summing to 38 min.", "r²SCAN+U relaxation in a fixed cell, 4 runs (spin-polarised, cell with vacuum): from 6.1 min (110 atoms, 18 k-points, 6 steps) to 17 min (176 atoms, 18 k-points, 6 steps) on 32 vCPUs (AMD EPYC), summing to 46 min.", "r²SCAN+U relaxation in a fixed cell (132 atoms, 3 k-points, spin-polarised, cell with vacuum, 14 steps): 16 s on one H100 GPU.", "r²SCAN+U single point with band energies, 2 runs (spin-polarised, cell with vacuum): 14 min (198 atoms, 8 k-points, bands at 14 k-points) and 18 min (176 atoms, 32 k-points, bands at 15 k-points) on 32 vCPUs (AMD EPYC).", "r²SCAN+U single point with band energies (22 atoms, 3×3×3 k-mesh, bands at 1 k-point, spin-polarised): 12 s on 4 vCPUs (AMD EPYC).", "HSE06 single point with band energies (22 atoms, 3×3×3 k-mesh, bands at 1 k-point, spin-polarised): 34 s on 16 vCPUs (AMD EPYC).", "HSE06 single point, out of memory (110 atoms, 9 k-points, spin-polarised, cell with vacuum): 65 s on 16 vCPUs (AMD EPYC).", "r²SCAN+U single point with band energies, 2 runs (bands at 14 k-points, spin-polarised, cell with vacuum): 17 min (198 atoms, 8 k-points) and 18 min (176 atoms, 9 k-points) on 16 vCPUs (AMD EPYC).", "r²SCAN+U single point, 3 runs (spin-polarised, cell with vacuum): from 1.9 min (132 atoms, 3 k-points) to 9.9 min (198 atoms, 8 k-points) on 16 vCPUs (AMD EPYC), summing to 14 min.", "HSE06 single point, 2 runs (spin-polarised, cell with vacuum): 15 min (110 atoms, 4 k-points) and 17 min (132 atoms, 3 k-points) on 16 vCPUs (AMD EPYC).", "HSE06 single point (132 atoms, 3 k-points, spin-polarised, cell with vacuum): 15 min on 32 vCPUs (Intel Xeon).", "Together these used 209 vCPU-hours and 32 s of an H100.", "These runs were for 8 cuts of its faces together."]}}